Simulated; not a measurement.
{"formula": "CaCO3", "space_group": "Pnma", "property": "point defect", "of": {"defect": "O vacancy", "site": ["O", "8d", 0.0884, 0.0258, 0.8195]}, "method": {"name": "DD-RSH-CAM supercell at one k-point, with the atoms held where r²SCAN left them after a search in PBEsol, and corrected for its size", "program": "VASP 6.6.1, with our DFT code for the band gap and the permittivities, and pydefect 0.10.1 for the correction", "known_error": "Seven anion vacancies' levels were 0.2 eV from measured ones on average."}, "notes": ["The remaining notes are on the crystal's structure and ground state.", "The gap in r²SCAN is typically 20 to 30% too narrow, by our tests."], "caution": "Some of these results are doubtful; see the notes after them.", "values": {"host_band_gap_eV": 9.05, "stable_charges": [2, 1, 0, -1, -2], "transition_levels": [{"charges": "+2/+1", "above_valence_band_eV": 3.66, "below_conduction_band_eV": 5.4}, {"charges": "+1/0", "above_valence_band_eV": 4.37, "below_conduction_band_eV": 4.68}, {"charges": "0/-1", "above_valence_band_eV": 6.8, "below_conduction_band_eV": 2.26}, {"charges": "-1/-2", "above_valence_band_eV": 7.5, "below_conduction_band_eV": 1.55}]}, "structure": {"cell": {"a": 5.694, "b": 4.956, "c": 7.945}, "sites": [["Ca", "4c", 0.2404, 0.25, 0.0848], ["C", "4c", 0.0866, 0.25, 0.7377], ["O", "4c", 0.0972, 0.25, 0.5769], ["O", "8d", 0.0884, 0.0258, 0.8195]], "relaxed_in": "r²SCAN", "starting_structure": "a measured one from the Crystallography Open Database"}, "ground_state": {"method": "r²SCAN", "program": "our DFT code", "energy_above_hull_meV_per_atom": 0, "magnetic_order": "none"}, "notes_on_the_results": {"notes": ["Charges from +2 to −2 were calculated, in a supercell of 80 atoms whose images lie 9.9 Å apart. There, at one mean-value k-point, away from Γ, VASP relaxed ten defect structures with PBEsol, and then, with r²SCAN, the best at each charge that the defect held. A relaxation stops, often at its first step in the second functional, once it is predicted to gain under 4 meV more in the first or 8 meV in the second, and that gain is counted. One that runs out of steps may have up to 50 meV left. The size correction (after Kumagai and Oba) uses a static permittivity of 6.9 to 12.1 by axis. Of two sites it is on the one that is lowest at a charge of +2, by 0.02 eV in PBEsol. Its other charges were started only there, and on another site its levels may differ.", "VASP then ran DD-RSH-CAM on five of the defect's structures and on the perfect cell, with the atoms held. Those are the states that were stable in r²SCAN or might become so, and the hybrid hasn't tested any other charge. The valence-band top is the perfect cell's highest level, moved by r²SCAN's step from its k-point to the true top, and the gap of 9.1 eV is DD-RSH-CAM's by our DFT code. DD-RSH-CAM's share of exact exchange falls from 100% at short range to 36% at long range, which is the inverse of the crystal's electronic permittivity, and is half way between at 0.3 Å.", "As the Fermi level rises through the gap, the defect's charge goes from +2 to +1, then 0, then −1, then −2. (+2/+1) lies 3.66 eV above the valence-band top and 5.40 eV below the conduction-band bottom. (+1/0) lies 4.37 eV above the valence-band top and 4.68 eV below the conduction-band bottom. (0/−1) lies 6.80 eV above the valence-band top and 2.26 eV below the conduction-band bottom. (−1/−2) lies 7.50 eV above the valence-band top and 1.55 eV below the conduction-band bottom.", "Counting from the valence-band top, the study from r²SCAN's energies, in HSE06's gap of 6.2 eV, has (+2/+1) at 1.78 eV; (+1/0) at 2.47 eV; (0/−1) at 4.94 eV; (−1/−2) at 5.38 eV. That puts (+2/+1) 4.43 eV, (+1/0) 3.75 eV, (0/−1) 1.27 eV and (−1/−2) 0.84 eV below HSE06's conduction-band bottom.", "At a charge of +2, its nearest C (at first 1.29 Å away) moves about 0.35 Å outwards. At a charge of +1, with one unpaired electron and 97% of the atoms' spin on one C and two O, its nearest C (at first 1.29 Å away) moves about 0.1 Å inwards. At a charge of 0, its nearest C (at first 1.29 Å away) moves about 0.25 Å inwards. At a charge of −1, with one unpaired electron and 72% of the atoms' spin on one C and one O, its nearest C (at first 1.29 Å away) moves about 0.15 Å outwards. At a charge of −2, its nearest C (at first 1.29 Å away) moves by under 0.05 Å on average.", "At a charge of 0, DD-RSH-CAM leaves a force of 1.6 eV/Å, net of any in the perfect cell, on an atom, so that state might gain up to some tenths of an eV by relaxing.", "In the study in r²SCAN, the last electron at a charge of −1 and −2 is bound hardly more deeply, if at all, than one that traps itself in the perfect crystal, which gains 1.18 eV with its self-interaction avoided. So it may belong or pass to the host, and those charges may not be stable. In our tests on nine oxides of Zn, Cd or main-group metals, DD-RSH-CAM's gap was always wider than the measured one, by 0.7 eV on average. So this gap may be too wide, and levels may lie nearer one edge or both than is given."]}, "run_times": {"this_property": ["Our DFT code, r²SCAN DFPT permittivity and Born charges with their ground state (20 atoms, 54 k-points, further k-points of its own for the field's response): 39 s on 4 vCPUs (Intel Xeon 6975P-C).", "Our DFT code, RPA@r²SCAN dielectric matrix at one q-point with its ground state (20 atoms, 2 k-points, 935 empty bands, 150 eV screening cutoff): 15 s on 16 vCPUs (AMD EPYC).", "Our DFT code, DD-RSH-CAM single point (20 atoms, 24 k-points): 32 s on 16 vCPUs (Intel Xeon).", "Our DFT code, DD-RSH-CAM's screened stand-in single point with band energies (20 atoms, 24 k-points, bands at 1 k-point): 54 s on 16 vCPUs (Intel Xeon).", "Our DFT code, r²SCAN single point (20 atoms, 54 k-points): 15 s on 4 vCPUs (Intel Xeon).", "Our DFT code, HSE06 single point with band energies (20 atoms, 24 k-points, bands at 1 k-point): 47 s on 16 vCPUs (Intel Xeon).", "Our DFT code, r²SCAN single point with band energies (20 atoms, 90 k-points, bands at 4 k-points): 27 s on 4 vCPUs (Intel Xeon).", "Our DFT code, r²SCAN DFPT Γ-point phonons, permittivity and Born charges with their ground state (20 atoms, 54 k-points, further k-points of its own for the field's response): 48 s on 16 vCPUs (Intel Xeon).", "pydefect, finite-size charge corrections, 17 runs: 2 to 3 s each on 4 vCPUs, summing to 38 s.", "Its runs, timed or not, include those on the perfect crystal, and the semilocal search for the defect's structures."]}}